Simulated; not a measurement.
{"formula": "CuScO2", "space_group": "R-3m", "property": "doping limits", "method": {"name": "r²SCAN supercells of the charged native defects, at one k-point, corrected for their size, and set against HSE06's band edges", "program": "VASP 6.6.1, with our DFT code for the band edges and the permittivity, and pydefect 0.10.1 for the correction", "known_error": "Where two crystals' limits differed by 0.75 eV or more, the one with the lower value had reached the higher measured carrier density in 26 of 26 p-type pairs, mostly against three oxides, and 36 of 47 n-type ones, and in wide gaps the limits can be too hopeful by 0.7 eV or more."}, "notes": ["The limits are from vacancies of Cu, Sc and O; interstitial Cu, Sc and O; the antisites O on Cu, O on Sc, Cu on O, Sc on O, Sc on Cu and Cu on Sc. Net charges are in brackets, with any spin. With its electrons paired, each is taken at its usual charges, or, if it has none, at growing charges of both signs, up to one that is too great for it, and beyond 4 only as far as its ions' full charges lead. Unpaired electrons are tried where one of those states has a level for them. A listed state needn't be the defect's stable one anywhere in the gap, and at a high charge may include carriers that the host traps beside it. The supercell has 60 atoms, and its images lie 9.6 Å apart. There, at one mean-value k-point, away from Γ, VASP relaxed 64 defect structures with PBEsol, and then, with r²SCAN, each defect's best at each charge that it held. A relaxation stops, often at its first step in the second functional, once it is predicted to gain under 4 meV more in the first or 8 meV in the second, and that gain is counted. One that runs out of steps may have up to 50 meV left. The size correction (after Kumagai and Oba) uses a static permittivity of 8.0 to 14.8 by axis.", "A limit is the Fermi level at which the first of these native defects costs nothing, and says nothing of whether a dopant dissolves or is shallow.", "The remaining notes are on the crystal's structure and ground state.", "r²SCAN binds monovalent Cu in oxides too weakly against divalent Cu and the metal, by about 0.1 eV for each Cu atom in our test against measurement. So it makes Cu₂O unstable against CuO and Cu, though the real one is stable.", "r²SCAN puts Cu's and Ag's filled d levels too high, so such a compound's gap is typically 0.8 to 1.5 eV too narrow, and can close."], "caution": "Some of these results are doubtful; see the notes after them.", "values": {"host_band_gap_eV": 3.6, "p_type_limit_above_valence_band_eV": -0.43, "n_type_limit_below_conduction_band_eV": 1.76, "growth_for_these_limits": "the only one that competing phases leave"}, "structure": {"cell": {"a": 3.216, "c": 17.031}, "sites": [["Cu", "3a", 0, 0, 0], ["Sc", "3b", 0, 0, 0.5], ["O", "6c", 0, 0, 0.107]], "relaxed_in": "r²SCAN", "starting_structure": "a measured one from the Crystallography Open Database"}, "ground_state": {"method": "r²SCAN", "program": "our DFT code", "energy_above_hull_meV_per_atom": 12, "magnetic_order": "none"}, "notes_on_the_results": {"notes": ["Aligned by the mean electrostatic potential, HSE06's valence-band top lies 0.71 eV below r²SCAN's, and its conduction-band bottom 0.38 eV above r²SCAN's, whose gap is 2.51 eV with the supercell's settings. HSE06 can make a gap this wide too narrow, and both limits too hopeful. In our tests the limits were up to 0.7 eV too hopeful in main-group oxides and nitrides, and the gaps fell shortest in salts, while those of titanates and a tantalate were about right. The chemical potentials are bounded by the crystal's competing phases, calculated in our DFT code with r²SCAN at 0 K, and by O₂ at 1000 K and 1 bar, with free energies from CODATA and the NIST-JANAF tables. Any lower form of its own formula is ignored. These energies put the crystal 12 meV per atom above its competing phases of other formulas, which is within the functional's error, so it is taken as level with them, which narrows the chemical potentials' range or fixes them.", "p-type limit: −0.43 eV, counted from the valence-band top into the gap, and so inside the band. Only with the Fermi level there would interstitial Cu (+) cost nothing. In a gap this wide, the error in that edge leaves it open whether p-type doping is hindered. This is with chemical potentials, counted from the elements at 0 K, of 0.00 eV for Cu, −7.33 eV for Sc and −1.54 eV for O, in equilibrium with elemental Cu, solid CuO from the Materials Project and solid Sc₂O₃ from the Materials Project.", "In that growth, with the Fermi level at the valence-band top, the formation energies, in the order in which the donors would pin it, are 0.43 eV for interstitial Cu (+), 1.88 eV for interstitial Sc (3+), 1.61 eV for Sc on Cu (2+), 2.81 eV for Cu on O (3+), 4.70 eV for Sc on O (5+), 2.15 eV for the O vacancy (2+), 4.94 eV for Sc on O (4+, spin 1/2), 2.96 eV for Cu on O (2+, spin 1/2), 5.35 eV for Sc on O (3+), 3.89 eV for interstitial Sc (2+, spin 1/2), 2.89 eV for the O vacancy (+, spin 1/2), 3.57 eV for Cu on O (+), 7.38 eV for Sc on O (2+, spin 1/2), 3.74 eV for Sc on Cu (+, spin 1/2) and 9.52 eV for Sc on O (+). Interstitial Cu (+) has 3 O at 2.12 Å and 3 Cu at 2.34 Å.", "n-type limit: 1.76 eV, counted from the conduction-band bottom into the gap. With the Fermi level there, Cu on Sc (−, spin 1/2) costs nothing. This is in the same growth.", "In that growth, with the Fermi level at the conduction-band bottom, the formation energies, in the order in which the acceptors would pin it, are −1.76 eV for Cu on Sc (−, spin 1/2), −1.53 eV for the Cu vacancy (−), −4.59 eV for the Sc vacancy (3−), −2.97 eV for Cu on Sc (2−), −4.44 eV for O on Sc (4−, spin 1/2), −2.04 eV for interstitial O (2−), −4.31 eV for O on Sc (5−), −2.54 eV for O on Cu (3−), −1.63 eV for O on Cu (2−, spin 1/2), −0.73 eV for interstitial O (−, spin 1/2), −1.67 eV for O on Sc (3−), 4.23 eV for Cu on O (4−, spin 1/2), 1.06 eV for O on Cu (−), 4.17 eV for Cu on O (3−), 4.65 eV for Cu on O (2−, spin 1/2) and 5.40 eV for Cu on O (−). Where a defect costs more at a greater charge, by these energies it never takes that charge with the Fermi level in the gap. For Sc on O (−) and Sc on O (3−) there is only a rough estimate from PBEsol, by which each would pin the Fermi level later. Cu on Sc (−, spin 1/2) has 6 O at 2.03 to 2.35 Å, where Sc had 6 O at 2.12 Å.", "O on Cu (+), O on Sc (+), the Sc vacancy (2−), O on Sc (−) and O on Sc (2−) are left out, since each doesn't hold that charge here, and takes electrons from the valence band or from distant atoms. Whether a defect holds a charge was tested only in PBEsol or r²SCAN, so a state that is left out might be held with the Fermi level between r²SCAN's band edge and HSE06's. The p-type limit lies beyond r²SCAN's own band edge, so such a state could pin the Fermi level sooner."]}, "run_times": {"this_property": ["Our DFT code, r²SCAN single point (4 atoms, 196 k-points): 3 s on 4 vCPUs (AMD EPYC).", "Our DFT code, HSE06 single point with band energies, 2 runs (4 atoms, 196 k-points): 7 s (bands at 1 k-point) and 23 s (bands at 3 k-points) on 16 vCPUs (AMD EPYC).", "Our DFT code, r²SCAN single point with band energies (4 atoms, 432 k-points, bands at 4 k-points): 3 s on 4 vCPUs (AMD EPYC).", "Our DFT code, r²SCAN DFPT Γ-point phonons, permittivity and Born charges with their ground state (4 atoms, 338 k-points, further k-points of its own for the field's response): 13 s on 4 vCPUs (AMD EPYC).", "pydefect, finite-size charge corrections, 96 runs: 2 to 4 s each on 4 vCPUs, summing to 4.0 min.", "Its runs, timed or not, include those on the perfect crystal, and any on an element, but not those behind its hull of competing phases."]}}